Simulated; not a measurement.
{"formula": "TiNbVW", "space_group": "F-43m", "property": "magnetic ground state among collinear orders", "method": {"name": "r²SCAN", "program": "dft", "known_error": "On metals of V to Ni other than oxides and halides in our tests, it told rightly whether a magnet has a net moment or is an antiferromagnet in 82 of 96, made strong magnets' net moments 14% too large on average, and gave moments to 13 of 22 that have no magnetic order. Its competing phases and elements may have used any of our builds. Put on one zero, their energies agreed within 0.13 meV per atom in nine of ten, but about one magnetic run in fifty ended in another state."}, "notes": ["The moments are spins alone, and a site's is that within a sphere whose radius is about 0.4 of its atom's shortest bond.", "The values with spin–orbit coupling rest on a further run, with no atom moved and the spins started along c. All the others leave it out.", "Moments that are too large can reverse the polarisation's sign, as they do in iron.", "In our tests r²SCAN made most magnetic metals' net moments too large, a few by over half. A weak moment can be several times too large, and even a large one may not be real."], "caution": "Some of these results are doubtful; see the notes after them.", "structure": {"cell": {"a": 6.381}, "sites": [["Ti", "4a", 0, 0, 0], ["Nb", "4c", 0.25, 0.25, 0.25], ["V", "4d", 0.75, 0.75, 0.75], ["W", "4b", 0.5, 0.5, 0.5]], "relaxed_in": "r²SCAN", "starting_structure": "a calculated one from the Alexandria database"}, "values": {"magnetic_order": "ferromagnetic", "kind_of_order_is_decided_in_this_method": true, "net_moment_μB_per_formula_unit": 2.51, "magnetisation_T": 0.45, "site_moments_μB": {"Ti": 0.77, "Nb": 0.17, "V": 1.51, "W": -0.38}, "spin_polarisation_at_fermi_level_percent": -28, "with_spin_orbit": {"sizes_of_spin_moments_μB": {"Ti": 0.77, "Nb": 0.17, "V": 1.5, "W": 0.37}, "net_spin_moment_μB_per_formula_unit": 2.5}, "without_it_on_the_same_k_points": {"sizes_of_spin_moments_μB": {"Ti": 0.77, "Nb": 0.17, "V": 1.51, "W": 0.38}, "net_spin_moment_μB_per_formula_unit": 2.52}, "list_of_orders": [{"order": "parallel spins", "energy_meV_per_magnetic_atom": 0}, {"order": "spins opposed in half of the V–V pairs at 4.51 Å (0.1 μB on Ti)", "energy_meV_per_magnetic_atom": 30}, {"order": "spins opposed in 1/4 of the Ti–V pairs at 2.76 Å, half of the V–V pairs at 4.51 Å and 7/12 of the Ti–V pairs at 5.29 Å (0.3 μB on Ti)", "energy_meV_per_magnetic_atom": 36}]}, "ground_state": {"method": "r²SCAN", "program": "dft", "energy_above_hull_meV_per_atom": 73}, "notes_on_the_results": {"notes": ["By their coarse meshes of k-points, the list's energies can be several meV off.", "The polarisation is averaged over about 0.1 eV, and is negative since it favours the minority spin.", "The opposed moments on W are too small to count in the order's name, and over 0.5 μB they would make it ferrimagnetic.", "This is the lowest state found from ten collinear starts. The list's distances and energies, per Ti or V atom, are from rougher runs with fewer k-points, on the structure relaxed from parallel spins. With the two compared states relaxed and with the full k-points, the best other state (spins opposed in 1/4 of the Ti–V pairs at 2.76 Å, half of V–V at 4.51 Å and 3/4 of Ti–V at 5.29 Å) lies 26 meV per Ti or V atom higher. The list leaves out further states, from +66 up."]}}